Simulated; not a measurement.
{"formula": "Tl2Au2P2Se6", "space_group": "C2/m", "property": "quasiparticle band gap", "method": {"name": "G₀W₀ from r²SCAN, without phonons or spin–orbit coupling, but for the values that name the coupling", "program": "dft", "known_error": "In our tests on nine simple compounds of Tl, Pb or Bi, G₀W₀ from r²SCAN was 0.3 eV too wide on average with spin–orbit coupling."}, "notes": ["For the gap with spin–orbit coupling, each band edge is moved as the coupling moves it in r²SCAN.", "The DFT code gives the quasiparticle levels, and our own scripts extrapolate them in plane waves and k-points and interpolate them onto a denser mesh of k-points.", "Coordinates of k are in the reciprocal axes of the conventional cell."], "values": {"band_gap_eV": 1.92, "gap_type": "indirect", "valence_top_at": "zone-boundary point k = (1, 0, −0.5)", "conduction_bottom_at": "near k = (0.34, 0, −0.49)", "least_direct_gap_eV": 2.01, "least_direct_gap_at": "near k = (0.31, 0, −0.46)", "numerical_error_eV": 0.08, "quasiparticle_weight_at_valence_top": 0.76, "quasiparticle_weight_at_conduction_bottom": 0.78, "gap_between_the_same_states_in_r²SCAN_eV": 1.14, "gap_between_the_same_states_with_bare_exchange_eV": 7.4, "band_gap_with_spin_orbit_eV": 1.88, "least_direct_gap_with_spin_orbit_eV": 1.97}, "structure": {"cell": {"a": 12.248, "b": 7.163, "c": 8.363, "beta": 121.6}, "sites": [["Tl", "4i", 0.2186, 0, 0.7731], ["Au", "4g", 0, 0.2673, 0], ["P", "4i", 0.4664, 0, 0.3463], ["Se", "4i", 0.2598, 0, 0.1826], ["Se", "8j", 0.0604, 0.2435, 0.3262]], "relaxed_in": "r²SCAN+rVV10", "starting_structure": "a measured one from the Crystallography Open Database"}, "ground_state": {"method": "r²SCAN+rVV10", "program": "dft", "energy_above_hull_meV_per_atom": 0, "band_gap_eV": 1.12, "band_gap_with_spin_orbit_eV": 1.07, "magnetic_order": "none"}, "notes_on_the_results": {"notes": ["G₀W₀ starts from r²SCAN without rVV10, whose gap on this structure is 1.14 eV.", "On 16 k-points, with the screening and the empty bands cut off at 100 eV, G₀W₀'s gap is an unconverged 1.71 eV. Extrapolating the mesh, from 8 and 16 points, changes that by +0.05 eV. Extrapolating the basis, by runs with harder PAW files and cutoffs of up to 260 eV on a coarser mesh, and by a remainder that is fitted to higher cutoffs in small cells, changes it by +0.16 eV. An edge lies between the mesh's points, where the correction is interpolated. The numerical error is about ±0.08 eV, mostly from the basis."]}, "run_times": {"this_property": ["G₀W₀@r²SCAN quasiparticle energies with their ground state, 4 runs (12 atoms): from 22 s (3 k-points, 794 bands, 100 eV screening cutoff) to 81 s (3 k-points, 1,597 bands, 165 eV screening cutoff) on 4 vCPUs (Intel Xeon), summing to 3.0 min.", "G₀W₀@r²SCAN quasiparticle energies with their ground state, 2 runs (12 atoms): 32 s (16 k-points, 794 bands, 100 eV screening cutoff) and 74 s (3 k-points, 3,067 bands, 260 eV screening cutoff) on 16 vCPUs (Intel Xeon).", "r²SCAN+rVV10 single point with band energies, 2 runs (12 atoms, 36 k-points): 15 s (bands at 3 k-points) and 18 s (bands at 5 k-points) on 4 vCPUs (Intel Xeon).", "r²SCAN single point, 2 runs (12 atoms): 9 s (36 k-points) and 20 s (120 k-points) on 4 vCPUs (AMD EPYC).", "r²SCAN single point with band energies (12 atoms, 36 k-points, bands at 68 k-points): 10 s on 16 vCPUs (AMD EPYC).", "r²SCAN single point with band energies, 2 runs (12 atoms, 36 k-points): 13 s (bands at 15 k-points) and 20 s (bands at 44 k-points) on 4 vCPUs (AMD EPYC).", "r²SCAN+SOC single point with band energies (12 atoms, 36 k-points, with a search for the band edges over many further k-points): 25 s on 16 vCPUs (Intel Xeon).", "r²SCAN single point with band energies (12 atoms, 36 k-points, bands at 1 k-point): 15 s on 4 vCPUs (Intel Xeon).", "Together these used 57 vCPU-minutes."]}}